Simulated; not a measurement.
{"formula": "Bi2Ge2O7", "space_group": "C2/m", "property": "Seebeck coefficient against doping and temperature", "of": {"carriers": "electrons"}, "method": {"name": "Boltzmann equation at a constant relaxation time, on r²SCAN's bands with spin–orbit coupling", "program": "The DFT code and BoltzTraP2 26.3.1"}, "notes": ["BoltzTraP2 interpolated the bands from 232 k-points that symmetry leaves distinct, and misses further points near the edges by about 1 meV.", "Each mass is that of one parabolic band with as many electrons and the same conductivity or Seebeck coefficient.", "The values without an axis are for grains of all orientations side by side. In so low a symmetry the axes are the conductivity's principal ones, which are found anew at each doping and temperature.", "While one sign of carrier conducts, the coefficient depends on how the relaxation time changes with energy, and not on its length. The second set of values has scattering in proportion to the density of states, which in doped crystals missed measurements by more, nearly always falling short, and sometimes had the wrong sign.", "The highest power factor is sought among the dopings of 10¹⁷ to 10²¹ per cm³ that give the coefficient the carriers' own sign, and leave the Fermi level within 0.5 eV of the gap.", "Doping only moves the Fermi level in the static crystal's bands, which is crude at 10²¹ per cm³. Phonon drag and polarons are left out, and whether the crystal can be so doped or so heated isn't calculated.", "The remaining notes are on the crystal's structure and ground state.", "With spin–orbit coupling a gap in r²SCAN is usually too narrow, so it needn't be nearer the real one than the gap without."], "caution": "Some of these results are doubtful; see the notes after them.", "values": {"net_doping_per_cm3": [1e+18, 1e+19, 1e+20, 1e+21], "seebeck_coefficient_microvolt_per_K": {"300 K": [-425, -233, -80, -20], "600 K": [-517, -321, -143, -42], "900 K": [-572, -375, -189, -64]}, "seebeck_coefficient_with_scattering_by_density_of_states_microvolt_per_K": {"300 K": [-373, -186, -49, 0], "600 K": [-463, -268, -97, 0], "900 K": [-514, -318, -134, -3]}, "seebeck_coefficient_by_axis_microvolt_per_K": {"best conducting": {"300 K": [-424, -232, -79, -18], "600 K": [-515, -319, -141, -37], "900 K": [-569, -372, -186, -57]}, "second": {"300 K": [-426, -234, -82, -22], "600 K": [-519, -323, -145, -44], "900 K": [-575, -378, -192, -68]}, "third": {"300 K": [-426, -233, -81, -21], "600 K": [-518, -321, -143, -44], "900 K": [-574, -376, -190, -70]}}, "conductivity_over_relaxation_time_1e18_per_ohm_m_s": {"300 K": [0.048, 0.48, 4.5, 31], "600 K": [0.046, 0.45, 4.3, 30], "900 K": [0.043, 0.42, 4.0, 29]}, "conductivity_over_relaxation_time_by_axis_1e18_per_ohm_m_s": {"best conducting": {"300 K": [0.064, 0.63, 5.8, 38], "600 K": [0.059, 0.59, 5.5, 36], "900 K": [0.055, 0.55, 5.2, 35]}, "second": {"300 K": [0.052, 0.52, 4.9, 36], "600 K": [0.049, 0.49, 4.7, 35], "900 K": [0.047, 0.46, 4.5, 33]}, "third": {"300 K": [0.03, 0.29, 2.8, 19], "600 K": [0.028, 0.28, 2.6, 19], "900 K": [0.026, 0.26, 2.5, 18]}}, "fermi_level_above_the_conduction_band_bottom_eV": {"300 K": [-0.06, 0.0, 0.12, 0.49], "600 K": [-0.18, -0.06, 0.1, 0.48], "900 K": [-0.32, -0.14, 0.07, 0.46]}, "conductivity_mass_in_electron_masses": {"300 K": [0.58, 0.59, 0.63, 0.91], "600 K": [0.62, 0.62, 0.66, 0.94], "900 K": [0.66, 0.67, 0.7, 0.98]}, "seebeck_mass_in_electron_masses": {"300 K": [0.59, 0.59, 0.6, 0.67], "600 K": [0.6, 0.6, 0.61, 0.7], "900 K": [0.61, 0.62, 0.63, 0.73]}, "highest_power_factor_over_relaxation_time_1e10_W_per_m_K2_s": {"300 K": 3.2, "600 K": 8.7, "900 K": 15}, "doping_at_that_power_factor_per_cm3": {"300 K": 4e+19, "600 K": 1e+20, "900 K": 2e+20}, "seebeck_coefficient_at_that_power_factor_microvolt_per_K": {"300 K": -137, "600 K": -140, "900 K": -141}, "gap_of_these_bands_eV": 2.06}, "structure": {"cell": {"a": 7.324, "b": 9.102, "c": 4.935, "beta": 99.45}, "sites": [["Bi", "4g", 0, 0.2992, 0], ["Ge", "4i", 0.2296, 0, 0.4336], ["O", "2c", 0, 0, 0.5], ["O", "4i", 0.3816, 0, 0.7513], ["O", "8j", 0.2614, 0.1588, 0.2494]], "relaxed_in": "r²SCAN", "starting_structure": "a calculated one, made by putting other elements into a structure from the Materials Project or the Crystallography Open Database and relaxing it with the learned potential PET-OMat"}, "ground_state": {"method": "r²SCAN", "program": "dft", "energy_above_hull_meV_per_atom": 48, "magnetic_order": "none"}, "notes_on_the_results": {"notes": ["The bands have a gap of 2.06 eV, against a gap of 2.43 eV without spin–orbit coupling.", "Within 0.3 eV of their bottom, the conduction bands have minima at the zone-boundary point k = (0, 0, 0.5) (one valley). Here k is in the reciprocal axes of the conventional cell. Valleys with a barrier of under 15 meV between them count as one.", "The remaining notes are on the crystal's structure and ground state.", "Learned potentials relaxed some other structures of this formula and put them higher, and DFT didn't calculate them, so one may still be lower.", "Without spin–orbit coupling, a wide gap in r²SCAN of an oxide of Bi is typically within about 10% of the measured edge of absorption."], "on_the_method": {"known_error": "In our only tests with gaps over 1 eV in r²SCAN, on three oxides and TiCoSb, whose gaps reach 2.2 eV, it fell short of all 14 measured coefficients, typically by a third."}}, "run_times": {"this_property": ["r²SCAN+SOC single point with band energies, 3 runs (11 atoms, 60 k-points): from 14 s (bands at 33 k-points) to 29 s (bands at 149 k-points) on 16 vCPUs (AMD EPYC), summing to 64 s.", "BoltzTraP2, band interpolation and Boltzmann transport (11 atoms, 4 bands, 232 irreducible k-points): 3 s on 4 vCPUs (AMD EPYC).", "BoltzTraP2, band interpolation and search for valleys (11 atoms, 4 bands, 232 irreducible k-points): 2 s on 4 vCPUs (AMD EPYC).", "Together these used 17 vCPU-minutes."]}}